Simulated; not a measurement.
{"material": "amorphous Si₆₁Al₂₇B₁₂ oxynitride with 14% N", "nominal_atomic_percent": {"Al": 10.05, "B": 4.47, "N": 8.79, "O": 53.99, "Si": 22.7}, "how_its_cells_were_made": "The learned potential PET-MAD-S 1.6 cooled 6 melts of about 100 atoms (starting temperature 4300 to 4500 K) at 120 K/ps, with its pressure corrected to DFT's, to 45% of their starting temperature, and then to 300 K in a few ps. VASP, in r²SCAN+rVV10 without spin, then relaxed each glass's atoms and volume at 0 K. Springs kept the hot anions from pairing. So fast a quench leaves more disorder than a real glass has, and the composition may really crystallise or unmix.", "caution": "Some of these results are doubtful; see the notes after them.", "cell": "Number 5 of 6. One cell's values scatter about the glass's.", "atoms_in_the_cell": {"Al": 10, "B": 4, "N": 8, "O": 53, "Si": 22}, "structure": {"method": "A learned potential's quench, last relaxed in r²SCAN+rVV10 by our DFT code.", "cubic_cell_side_angstrom": 10.925, "positions_angstrom": {"Al": [[5.03, 1.45, 8.82], [5.09, 2.97, 0.71], [1.59, 9.17, 1.12], [8.99, 5.32, 6.69], [7.87, 1.72, 4.69], [3.82, 8.79, 9.78], [4.86, 1.41, 3.57], [5.79, 3.26, 6.34], [8.73, 5.39, 0.84], [7.61, 2.65, 8.03]], "B": [[6.51, 8.33, 5.05], [3.85, 6.12, 3.32], [4.72, 4.24, 4.67], [5.14, 5.5, 9.96]], "N": [[10.36, 8.77, 8.23], [7.84, 5.41, 2.43], [10.48, 5.91, 1.05], [8.39, 6.72, 7.72], [4.2, 1.43, 1.73], [6.89, 7.47, 4.17], [4.69, 8.67, 8.14], [9.67, 7.11, 3.57]], "O": [[5.16, 4.8, 5.81], [6.12, 3.21, 2.06], [8.92, 0.43, 5.05], [10.59, 0.99, 3.16], [6.04, 9.24, 5.86], [0.32, 2.89, 4.93], [10.32, 1.88, 0.12], [10.68, 9.52, 4.13], [10.57, 4.63, 6.79], [0.95, 1.79, 8.93], [1.76, 5.04, 5.24], [3.99, 0.36, 4.63], [4.17, 4.8, 3.58], [3.49, 2.22, 9.03], [6.61, 0.87, 3.52], [2.21, 5.68, 0.62], [2.03, 10.7, 1.74], [5.6, 1.57, 10.56], [1.95, 2.17, 0.45], [4.92, 4.4, 10.71], [0.56, 4.11, 10.21], [9.15, 8.37, 5.9], [1.4, 0.49, 5.04], [8.21, 2.02, 9.5], [8.07, 5.86, 10.3], [1.02, 7.94, 2.24], [8.55, 10.17, 2.73], [7.39, 2.45, 6.21], [0.59, 9.16, 10.67], [2.85, 9.39, 6.09], [6.09, 10.37, 1.4], [0.76, 7.46, 5.35], [4.41, 6.67, 10.32], [5.77, 0.18, 7.88], [3.12, 6.91, 4.14], [5.83, 2.82, 8.03], [8.3, 2.89, 3.52], [1.95, 3.23, 7.01], [0.75, 6.72, 9.61], [8.45, 3.55, 0.86], [5.96, 5.64, 8.9], [2.02, 2.12, 3.06], [2.27, 8.64, 8.73], [7.98, 1.11, 1.09], [3.04, 8.29, 0.46], [2.87, 0.79, 7.11], [8.33, 5.33, 5.11], [7.57, 9.22, 7.95], [5.0, 2.83, 4.69], [4.2, 10.38, 10.43], [8.07, 4.33, 7.98], [2.89, 6.93, 6.78], [4.22, 6.56, 2.08]], "Si": [[4.99, 0.33, 0.58], [0.84, 1.65, 4.07], [0.73, 2.49, 10.37], [7.59, 5.75, 8.79], [3.43, 6.72, 0.72], [9.68, 10.72, 3.8], [2.82, 0.03, 5.67], [8.74, 2.09, 0.07], [0.76, 5.62, 10.77], [6.05, 9.54, 7.53], [10.7, 6.99, 2.28], [0.87, 3.96, 6.04], [0.58, 8.36, 9.27], [2.29, 2.01, 8.01], [10.31, 8.13, 4.84], [8.08, 6.32, 3.86], [7.6, 3.75, 2.39], [2.12, 6.6, 5.39], [2.45, 1.31, 1.72], [7.34, 0.13, 2.19], [8.94, 8.32, 7.57], [3.22, 8.42, 7.33]]}}, "density": {"method": "The volume that VASP's r²SCAN+rVV10 gave after the learned potential's quench.", "known_error": "It was 4% from the measured density (root mean square) in 45 oxide glasses and dense films.", "g_per_cm3": 2.41}, "thermal_conductivity": {"method": "Calculated by the harmonic theory of Allen and Feldman, in r²SCAN+rVV10 without spin, by our plane-wave PAW DFT code. That relaxed the cell's atoms again at its volume, to 0.003 eV/Å, and found its force constants by perturbation theory, at 500 eV and Γ. They were interpolated to 4×4×4 wavevectors, with the long-ranged forces of the Born charges. A mode's diffusivity sums its couplings to the others by the heat flux, and we gave that sum's delta function a Gaussian's standard deviation of 1.6 meV, which is four spacings of the lower half of the modes. The modes have Bose–Einstein statistics, and the structure is frozen at every temperature. Anharmonicity, the long free paths of sound waves, any electrons' heat and a film's interfaces are left out.", "known_error": "It usually reads low, and it failed its check on films. For about 55 bulk oxide glasses at room temperature, it gave a median 0.8 of the measured value, and 0.65 to 1.1 for eight in ten. About a quarter of those were measured as diffusivities, which we multiplied by our own heat capacities. For 19 oxide and nitride films the median was 0.8 too, but that range was 0.5 to 1.6, and it predicted the changes between one laboratory's films no better than assuming none. In–Zn and In–Ga–Zn oxides read 0.45 to 0.75, and no oxide of Hf or Zr could be checked. Other temperatures are nearly unchecked, and the cold values can be much lower still, as Si₃N₄'s was at 100 K.", "at_300_k_w_per_m_k": 0.938, "along_x_y_and_z_at_300_k_w_per_m_k": [0.894, 0.885, 1.04], "by_temperature_w_per_m_k": {"100 K": 0.436, "150 K": 0.627, "200 K": 0.764, "250 K": 0.864, "300 K": 0.938, "400 K": 1.04, "500 K": 1.1, "600 K": 1.14}}, "dielectric_response": {"method": "Perturbation theory in r²SCAN+rVV10 by our DFT code, on a shifted 2×2×2 mesh, with the ions' part from the harmonic modes at Γ. One soft mode can dominate that part in a cell.", "known_error": "These weren't themselves checked against measurements. In 356 oxide cells both constants were a median 2% above those of a method in VASP, whose static constant erred by about 25% against measured oxides. That one was 1.6 to 1.8 times too high for five of nine films with much La or Zr, and only 0.4 to 0.6 of the four highest measured constants, those of Nb₂O₅, SrTa₂O₆, LaLuO₃ and a bismuth borate.", "electronic_dielectric_constant": 2.46, "static_dielectric_constant": 4.94, "mean_born_charges_e": {"Al": 2.69, "B": 2.09, "N": -1.97, "O": -1.69, "Si": 3.18}}, "notes_on_the_results": {"caution": ["In this cell, as last relaxed in r²SCAN+rVV10 by our DFT code, boron has only two neighbours within 2 Å at 1 of 4 sites. The learned potential's fast quench often leaves such atoms, which a real glass needn't have. In r²SCAN+rVV10, cells with them typically have a harmonic mode at 1,800 to 2,100 cm⁻¹, which cells without them lack."]}, "run_times": ["r²SCAN+rVV10 relaxation, perturbation theory with a field and Allen–Feldman sums in our DFT code (97 atoms): 345 s on 16 vCPUs (AMD EPYC)."]}